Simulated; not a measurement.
{"formula": "SrMg4Au2", "space_group": "P4_2/mnm", "property": "optical response and colour of a metal", "method": {"name": "r²SCAN", "program": "dft", "known_error": "In our tests on 21 metals, its reflectance near 633 nm missed the measured one by 4 percentage points in the median, but by 19 to 28 in copper, TiN and AuAl₂, and in an earlier test by 38 in VN."}, "notes": ["The spectrum is that of independent particles, without local fields or spin–orbit coupling. The free electrons' damping isn't calculated, but taken as 0.1 eV. The transitions between bands are smeared by 0.1 eV, and their lifetimes, which would smooth peaks and dips, are left out.", "A reflectance is a flat surface's at normal incidence, and the colour is that of its mirror reflection in daylight. They and ε are means over polarisations. The film is free-standing and has that mean ε, and the sunlight is AM1.5G. The sphere is far smaller than the wavelength, and a value for a range is a mean over photon energy.", "r²SCAN puts the filled d bands of Au too high, so any transitions from them begin too low, in a true metal by some tenths of an eV.", "The lowest plasmon is taken as the first energy at which ε₁ rises through zero with an ε₂ under 2, or under 5 if that zero is sharp. The strongest peak of energy loss can lie far higher. Over 8 eV ε₁ often grazes zero, so the plasmon can be many eV wide, and another zero could have counted. Its energy hasn't been tested against measurement."], "values": {"unscreened_plasma_energy_of_free_electrons_eV": 4.68, "least_unscreened_plasma_energy_over_polarisations_eV": 4.17, "polarisation_of_plasmon_and_onset": "along c", "lowest_plasmon_eV": 9.41, "interband_onset_eV": null, "reflectance_percent": {"450 nm": 73, "550 nm": 77, "633 nm": 76, "650 nm": 77}, "permittivity_at_633_nm": {"ε1": -19, "ε2": 16}, "interband_ε2": {"0.5 eV": 88, "0.75 eV": 66, "1 eV": 54, "1.25 eV": 34, "1.5 eV": 25, "2 eV": 15, "3 eV": 5.4, "5 eV": 2.7}, "plasmonic_quality_−ε1/ε2_at_633_nm": 1.1, "colour_CIELAB": {"L*": 90, "a*": -2, "b*": 3, "C*": 3}, "sunlight_absorbed_by_an_opaque_piece_percent": 25, "daylight_through_a_10_nm_film_percent": 27, "width_of_hyperbolic_range_eV": 0.0, "absorption_of_a_small_sphere_in_water_um2_per_um3": {"400 to 700 nm": 18, "700 to 1350 nm": 3.4}, "mean_interband_ε2_from_800_to_2500_nm": 51}, "structure": {"cell": {"a": 8.471, "c": 4.459}, "sites": [["Sr", "2a", 0, 0, 0], ["Mg", "8i", 0.1614, 0.5879, 0], ["Au", "4f", 0.2798, 0.2798, 0]], "relaxed_in": "r²SCAN", "starting_structure": "a calculated one from the Alexandria database"}, "ground_state": {"method": "r²SCAN", "program": "dft", "energy_above_hull_meV_per_atom": 0, "magnetic_order": "none"}, "notes_on_the_results": {"notes": ["The free electrons' plasma energy is 4.68 eV (4.2 across c and 5.6 along c). The plasmon is given for light polarised along c, where the crystal conducts best. With the transitions between bands, the lowest plasmon lies at 9.41 eV, where that polarisation's ε₁ rises through zero and ε₂, with the free electrons' part, is 0.85.", "Up to 8 eV, the mean ε₂ of the transitions between bands has a local peak of 3.3 at 5.4 eV. For light polarised along c, the ε₂ of the transitions between bands is already over 1 at 0.3 eV, the lowest energy that is looked at, so no onset is given. A clear window, in which it stays under 1 just above the plasmon, is looked for only where the plasmon lies under 5 eV.", "At 633 nm, depending on the polarisation, it reflects 74% across c and 82% along c, a contrast of 8 points.", "Between 0.5 and 5 eV, a small sphere of it in water absorbs with its most prominent peak at 4.21 eV, where its cross-section for each volume is 231 μm² per μm³ and ε is −2.9 + 1.7i for the polarisation that absorbs most. The sphere's plasmon needs ε₁ near −3.5 and a small ε₂."]}, "run_times": {"this_property": ["r²SCAN single point with independent-particle optics (14 atoms, 180 k-points, 45-point k-mesh for the optics, 190 bands, k·p interpolation between the k-points): 1.9 min on 4 vCPUs (AMD EPYC)."]}}